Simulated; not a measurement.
{"formula": "MgNbRuIn", "space_group": "F-43m", "property": "spin–orbit splittings at the band edges", "method": {"name": "r²SCAN with spin–orbit coupling", "program": "dft", "known_error": "In our tests on 11 semiconductors with no atom heavier than tellurium, r²SCAN's split-off energies were typically 5% under the measured ones (in Carrier and Wei, arXiv:cond-mat/0403409), while its gaps are usually too narrow, and its spin splittings have had only one test against measurement (Sakano et al., arXiv:1205.3005)."}, "notes": ["The bands, and so the gap, were made self-consistent with spin–orbit coupling, with no atom moved.", "The remaining notes are on the crystal's structure and ground state.", "In an intermetallic compound, boride, carbide or silicide of a transition metal, the gap in r²SCAN can be too wide as well as too narrow."], "values": {"r²SCAN_gap_without_the_coupling_eV": 0.72, "r²SCAN_gap_with_the_coupling_eV": 0.71, "valence_top_at": "L", "conduction_bottom_at": "X", "valence_spin_splitting_meV": 0, "valence_spin_splitting_coefficient_α_eV_Å": "under 0.05", "conduction_spin_splitting_meV": 0, "conduction_spin_splitting_coefficient_α_eV_Å": 0.11}, "structure": {"cell": {"a": 6.46}, "sites": [["Mg", "4a", 0, 0, 0], ["Nb", "4c", 0.25, 0.25, 0.25], ["Ru", "4b", 0.5, 0.5, 0.5], ["In", "4d", 0.75, 0.75, 0.75]], "relaxed_in": "r²SCAN", "starting_structure": "a calculated one from the Open Quantum Materials Database"}, "ground_state": {"method": "r²SCAN", "program": "dft", "energy_above_hull_meV_per_atom": 70, "magnetic_order": "none"}, "notes_on_the_results": {"notes": ["Without the coupling, neither edge is a threefold level that lies clear of the other bands, so no split-off energy is given.", "Spins at the valence edge: the band's two branches lie within 1 meV of each other. Near L they have no splitting that is linear in k, or one with a coefficient under 0.05 eV Å. The fit gives about 0.014, which is too small to be resolved here.", "Spins at the conduction edge: the band's two branches lie within 1 meV of each other. Near X they part by 2αk, with a linear coefficient α of 0.11 eV Å across [1 0 0] and next to nothing along it. The spins turn the opposite way to k as k goes round the point, in Dresselhaus's pattern. Their component along any one axis makes up at most 50% of their squared length, with each direction of k weighted by its splitting squared. The points that are equivalent to it, or nearly, have other axes, and over them all the share is 33%. Rashba's pattern makes up 0% of the spins' squared length, with the same weights."]}, "run_times": {"this_property": ["r²SCAN+SOC single point with band energies (4 atoms, 6×6×6 k-mesh, with a search for the band edges over many further k-points): 13 s on 4 vCPUs (AMD EPYC)."]}}